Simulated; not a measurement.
{"formula": "InGa3O6", "space_group": "Cm", "property": "Pockels effect", "method": {"name": "r²SCAN perturbation theory for χ⁽²⁾, the Raman tensors, the Born charges and the vibrations at Γ, in a clamped cell at 0 K and at low optical frequency", "program": "The DFT code, with our own scripts for combining those by Veithen, Gonze and Ghosez's formula", "known_error": "In our tests on ten bulk crystals with gaps over 1.5 eV in r²SCAN, a main entry was typically 16% from the measured one and 0.6 to 1.3 times it, but three or four times off against films of AlN and GaN, and other entries were rougher."}, "notes": ["r is in Voigt's notation, with x along a, y along b and z normal to both. Symmetry gives the entries that aren't listed, and all change sign in the inverted crystal.", "Each largest value is over all polarisations of the light and directions of the field. The field's sense, which isn't given, is the one that makes r positive, and its parts' signs follow that.", "A field E changes the refractive index n by −n³rE/2.", "The electrons' and the ions' parts are given for the six largest entries only.", "The remaining notes are on the crystal's structure and ground state.", "The gap of an oxide of Zn, Cd, In or tetravalent Sn in r²SCAN is often half the real one."], "caution": "The crystal's structure or ground state is in some doubt; see the notes after the results.", "structure": {"cell": {"a": 11.506, "b": 3.174, "c": 6.763, "beta": 109.02}, "sites": [["In", "2a", 0, 0, 0], ["Ga", "2a", 0.2506, 0, 0.656], ["Ga", "2a", 0.4943, 0, 0.5226], ["Ga", "2a", 0.7876, 0, 0.2452], ["O", "2a", 0.3602, 0, 0.9164], ["O", "2a", 0.3065, 0, 0.4133], ["O", "2a", 0.6669, 0, 0.5822], ["O", "2a", 0.6329, 0, 0.074], ["O", "2a", 0.9572, 0, 0.291], ["O", "2a", 0.9924, 0, 0.6826]], "relaxed_in": "r²SCAN", "starting_structure": "a calculated one from the Alexandria database"}, "values": {"largest_r_pm_per_V": 6.69, "largest_n3r_pm_per_V": 48.9, "largest_n3r_over_the_permittivity_along_the_field_pm_per_V": 2.59, "of_the_largest_r": {"light_polarised": "at θ = 31° from z and φ = 180° from x", "field": "at θ = 64° from z and φ = 180° from x", "electrons_part_pm_per_V": -0.02, "ions_part_pm_per_V": 6.71, "clamped_permittivity_along_the_field": 18.9, "vibrations_that_give_most": [{"frequency_cm-1": 94, "part_pm_per_V": 6.05, "kinetic_energy": "50% on Ga and 44% on O"}]}, "of_the_largest_n3r_over_the_permittivity": {"light_polarised": "at θ = 32° from z and φ = 180° from x", "field": "at θ = 48° from z and φ = 180° from x", "refractive_index": 1.941, "r_pm_per_V": 6.46, "electrons_part_pm_per_V": -0.02, "ions_part_pm_per_V": 6.48, "clamped_permittivity_along_the_field": 18.2, "vibrations_that_give_most": [{"frequency_cm-1": 94, "part_pm_per_V": 5.53, "kinetic_energy": "50% on Ga and 44% on O"}]}, "r_pm_per_V": {"r31": -4.77, "r21": -3.29, "r51": 2.3, "r33": 1.91, "r13": 1.79, "r11": -1.73, "r23": 1.42, "r42": 1.37, "r53": -1.22, "r62": -0.18}, "electrons_parts_pm_per_V": {"r31": -0.07, "r21": 0.05, "r51": 0.11, "r33": -0.13, "r13": 0.13, "r11": 0.66}, "ions_parts_pm_per_V": {"r31": -4.7, "r21": -3.33, "r51": 2.19, "r33": 2.04, "r13": 1.67, "r11": -2.39}, "refractive_indices_for_light_polarised": {"at θ = 42° from z and φ = 180° from x": 1.939, "along b": 1.978, "at θ = 48° from z and φ = 0° from x": 1.994}}, "ground_state": {"method": "r²SCAN", "program": "dft", "energy_above_hull_meV_per_atom": 96, "magnetic_order": "none"}, "notes_on_the_results": {"notes": ["The electrons' response keeps r²SCAN's own gap, which is about 2.3 eV on its k-mesh, though a mesh can miss the band edges. The cell is clamped, as above its acoustic resonances, so the part that a piezoelectric strain adds is left out.", "The product n³r is largest for about the same light and field as r.", "The remaining notes are on the crystal's structure and ground state.", "The crystal's relaxation moved far from the starting structure."]}, "run_times": {"this_property": ["r²SCAN DFPT Raman tensors and χ⁽²⁾ with their ground state (10 atoms, 196 k-points, 500-point k-mesh for the density and further k-points of its own for the field's response): 1.7 min on 16 vCPUs (AMD EPYC).", "r²SCAN DFPT Γ-point phonons, permittivity and Born charges with their ground state (10 atoms, 135 k-points, further k-points of its own for the field's response): 41 s on 16 vCPUs (AMD EPYC).", "Together these used 38 vCPU-minutes."]}}